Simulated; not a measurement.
{"formula": "YScMg2Ag4", "space_group": "R-3m", "property": "Bader charges", "method": {"name": "r²SCAN, with Bader's analysis of the density", "program": "our DFT code", "known_error": "In our tests on over 100 crystals, our DFT code's and VASP's mean charges of an element differed by 0.01 e in the median, and by about 0.3 e at most, in perchlorates, where our DFT code's match a calculation with all the electrons."}, "notes": ["Sites are numbered by element in the order of the structure's list, and are given only where an element's atoms differ by 0.05 e or more.", "A Bader charge is not an oxidation state: in a salt it's usually smaller, and in an alloy it also counts how the atoms share the space.", "Our own script averages the atoms' charges, and gives any maximum of the density on a bond between two like atoms of a non-metal or metalloid to those atoms.", "Electrons between the atoms, as in an electride, count as an atom's unless the density has a maximum there."], "values": {"mean_charges_e": {"Y": 1.64, "Sc": 1.56, "Mg": 1.5, "Ag": -1.55}, "charges_of_unlike_sites_e": {"Ag1": -1.5, "Ag2": -1.61}, "mean_basin_volumes_Å3": {"Y": 15.9, "Sc": 12.0, "Mg": 6.9, "Ag": 29.6}}, "structure": {"cell": {"a": 4.816, "c": 23.899}, "sites": [["Y", "3a", 0, 0, 0], ["Sc", "3b", 0, 0, 0.5], ["Mg", "6c", 0, 0, 0.2478], ["Ag", "6c", 0, 0, 0.1278], ["Ag", "6c", 0, 0, 0.3806]], "relaxed_in": "r²SCAN", "starting_structure": "a calculated one from the Alexandria database"}, "ground_state": {"method": "r²SCAN", "program": "our DFT code", "energy_above_hull_meV_per_atom": 4, "magnetic_order": "none"}, "run_times": {"this_property": ["Our DFT code, r²SCAN single point with Bader charges (8 atoms, 500 k-points): 18 s on 4 vCPUs (AMD EPYC)."]}}